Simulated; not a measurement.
{"formula": "K3Pr2SmO6", "space_group": "C2/m", "property": "refractive index and optical absorption", "method": {"name": "r²SCAN by independent particles, moved to HSE06's gap, without excitons, local fields, phonons or spin–orbit coupling", "program": "our DFT code", "known_error": "We have no test with 4f electrons held in the core, and in our tests on 54 other crystals with direct gaps over 1.2 eV, it missed the refractive index measured below the gap by 3% on average."}, "notes": ["The 4f electrons of Pr and Sm are held in the core, so every transition from or to them is missing, and the real crystal can absorb light below these onsets.", "Coordinates of k are in the reciprocal axes of the conventional cell.", "The remaining notes are on the crystal's structure and ground state.", "Pr and Sm are calculated as trivalent, with their 4f electrons held in the core, so those moments and levels are left out. Their PAW files are pslibrary's, regenerated with an added f projector that was set by agreement with VASP.", "Pr's filled 4f level can really lie above the anions' bands, and narrow the gap greatly. Sm's empty 4f level may really lie below the conduction band, and narrow the gap.", "The gap in r²SCAN is usually too narrow, unless a real 4f level lies inside it."], "structure": {"cell": {"a": 6.285, "b": 10.886, "c": 6.587, "beta": 108.53}, "sites": [["K", "2a", 0, 0, 0], ["K", "4g", 0, 0.3348, 0], ["Pr", "4h", 0, 0.1667, 0.5], ["Sm", "2d", 0, 0.5, 0.5], ["O", "4i", 0.2377, 0, 0.6929], ["O", "8j", 0.2277, 0.3367, 0.6934]], "relaxed_in": "r²SCAN", "starting_structure": "a calculated one from the Alexandria database"}, "values": {"refractive_index_at_long_wavelengths": 1.84, "electronic_permittivity": 3.38, "refractive_index_at_589_nm": 1.87, "refractive_index_at_589_nm_by_polarisation": {"perpendicular to the ab plane": 1.81, "along a": 1.91, "along b": 1.91}, "birefringence_at_long_wavelengths": 0.092, "birefringence_at_589_nm": 0.1, "abbe_number": 36, "onset_of_direct_absorption_at_1_per_μm_eV": 5.21, "onset_above_band_gap_eV": 0.08, "onset_of_direct_absorption_at_10_per_μm_eV": 5.44, "direct_absorption_at_589_nm_per_μm": 0, "efficiency_of_an_ideal_solar_cell_0.5_μm_thick_by_direct_absorption_percent": 0.0}, "ground_state": {"method": "r²SCAN", "program": "our DFT code", "energy_above_hull_meV_per_atom": 2, "magnetic_order_without_4f_moments": "none"}, "notes_on_the_results": {"notes": ["Every transition is moved up by 1.04 eV, which makes the least direct gap 5.19 eV, as in HSE06. The band gap in HSE06 is 5.13 eV, and without phonons nothing is absorbed between the two.", "The transition across r²SCAN's least direct gap, at the zone-boundary point k = (0, 1, 0), is weak: its Kane energy 2|p|²/m is 0.98 eV, as a mean over polarisations. The first transition at that point whose mean Kane energy is 1 eV or more lies 2.82 eV higher.", "The polarisations' onsets lie close together: their spread, from where one reaches 1 per μm to where all do, is 0.08 eV.", "Up to 12 eV, the mean ε₂, smoothed by 0.1 eV, has peaks of 2.8 at 6.6 eV, 4.0 at 8.0 eV and 4.4 at 10.1 eV.", "The onsets share the error of HSE06's gap. In our tests on crystals other than halides to which it gave 4 to 6 eV, HSE06 missed 14 measured band gaps by 0.4 eV on average, nearly always too narrow, and 28 edges of absorption by as much, either way."]}, "run_times": {"this_property": ["Our DFT code, HSE06 single point with band energies (12 atoms, 3×3×3 k-mesh, bands at 6 k-points): 2.7 min on 16 vCPUs (Intel Xeon).", "Our DFT code, r²SCAN single point with independent-particle optics, 2 runs (12 atoms, 100 k-points): 24 s (1 k-point for the optics, 39 empty bands) and 20 min (58 empty bands, k·p interpolation between the k-points) on 4 vCPUs (Intel Xeon).", "Together these used 2.1 vCPU-hours."]}}